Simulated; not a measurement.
{"formula": "Ca2AgSbS4", "space_group": "Fmm2", "property": "large polarons", "method": {"name": "r²SCAN, by Fröhlich's model and Feynman's solution of it, from the band masses, the Born charges and the vibrations at Γ", "program": "dft", "known_error": "In our tests on six simple semiconductors and halides, the electrons' coupling lay within 20% of the value that follows from measurements in five (listed by Devreese, arXiv:cond-mat/0004497) and was half of it in CuCl (whose measured phonon we took from memory), and holes, edges of d or f bands and compounds of Pb, Bi or Po weren't tested."}, "notes": ["The values leave out spin–orbit coupling.", "The remaining notes are on the crystal's structure and ground state.", "r²SCAN puts Cu's and Ag's filled d levels too high, so such a compound's gap is typically 0.6 to 1.1 eV too narrow, and can close."], "caution": "Some of these results are doubtful; see the notes after them.", "structure": {"cell": {"a": 7.994, "b": 11.362, "c": 8.059}, "sites": [["Ag", "4a", 0, 0, 0], ["Ca", "8b", 0.25, 0.25, 0.2162], ["Sb", "4a", 0, 0, 0.4883], ["S", "8c", 0, 0.2444, 0.4684], ["S", "8d", 0.2283, 0, 0.6943]], "relaxed_in": "r²SCAN", "starting_structure": "a calculated one from the Alexandria database"}, "values": {"electron_frohlich_coupling": null, "electron_polaron_binding_meV": null, "electron_polaron_mass_m_e": null, "hole_frohlich_coupling": null, "hole_polaron_binding_meV": null, "hole_polaron_mass_m_e": null, "mean_longitudinal_polar_phonon_meV": null}, "ground_state": {"method": "r²SCAN", "program": "dft", "energy_above_hull_meV_per_atom": 13, "magnetic_order": "none"}, "notes_on_the_results": {"notes": ["A vibration at Γ is too near zero to tell whether the crystal would distort. It lies at 15i cm⁻¹, and its kinetic energy is 66% Ag and 26% S. The model can't be solved with that vibration. ε∞, which doesn't depend on the vibrations, is 8.03."]}, "run_times": {"this_property": ["r²SCAN DFPT Γ-point phonons, permittivity and Born charges with their ground state (8 atoms, 128 k-points, 432-point k-mesh for the density and further k-points of its own for the field's response): 87 s on 16 vCPUs (AMD EPYC).", "r²SCAN DFPT Γ-point phonons with their ground state (8 atoms, 576 k-points): 66 s on 16 vCPUs (AMD EPYC).", "r²SCAN single point with band energies, 2 runs (8 atoms, 4×4×4 k-mesh): 10 s (bands at 15 k-points) and 18 s (bands at 56 k-points) on 4 vCPUs (AMD EPYC).", "Together these used 43 vCPU-minutes."]}}